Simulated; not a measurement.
{"series": "Loss of OtBu from MMe(OtBu) as a radical, in the gas", "what_changes": "the central atom, M", "about": "These values are gathered from the members' own records, and the series may have further members that aren't given here. A pair of members is compared in the methods that have both. The methods disagree on it if two put it in opposite orders, each by more than any stated margin, and it's otherwise too close to tell if one is within that margin. Signs are counted likewise. A percentage is null where the mean size is within the margin. Agreement between methods doesn't show that they're right.", "quantities": [{"quantity": "the reaction's enthalpy at 298 K, in kJ/mol", "methods_and_checks": ["Single points, in Gaussian bases, on PBE0-D3(BJ) structures, with shared vibrational and spin–orbit terms. CCSD(T) is in a triple-zeta basis, with MP2's correction to quadruple zeta. A member may never have been made. The check that follows covers only the members that are marked as within it. On 36 measured main-group bond enthalpies (nearly all to H, halogens or alkyls, and none of them to Ga or In), ωB97M-V is off by a mean of 10 kJ/mol (3.1%), and passes the marks that were set beforehand."], "members": [{"member": "ZnMe(OtBu)", "note": "ωB97M-V's reaction energy is 26 kJ/mol below CCSD(T)'s 407 (both electronic), so the main value is unsure.", "ωB97M-V": 370.8, "PBE0-D3(BJ)": 353.0, "r²SCAN-D4": 355.7, "ωB97M(2)": 383.5, "CCSD(T)": 396.5}, {"member": "SeMe(OtBu)", "ωB97M-V": 221.2, "PBE0-D3(BJ)": 214.7, "r²SCAN-D4": 209.5, "ωB97M(2)": 234.5, "CCSD(T)": 231.1}, {"member": "TeMe(OtBu)", "note": "TeMe has a degenerate ground state, whose spin–orbit lowering (about 22 kJ/mol to first order) is treated only roughly, and may be missed in part or wholly. Every method shares that error.", "ωB97M-V": 211.5, "PBE0-D3(BJ)": 205.1, "r²SCAN-D4": 199.6, "ωB97M(2)": 224.7, "CCSD(T)": 223.5}], "agreement": {"margin": 4.0, "all methods": {"on_each_member's_sign": {"agree": 3, "disagree": 0}, "on_each_pair's_order": {"agree": 3, "disagree": 0}}, "PBE0-D3(BJ) against ωB97M-V": {"on_each_member's_sign": {"agree": 3, "disagree": 0}, "on_each_pair's_order": {"agree": 3, "disagree": 0}, "mean_difference": -10.2, "mean_absolute_difference_as_percent_of_the_mean_size": 3.8, "mean_absolute_difference_in_changes_between_members_as_percent_of_their_mean_size": 7.2}, "r²SCAN-D4 against ωB97M-V": {"on_each_member's_sign": {"agree": 3, "disagree": 0}, "on_each_pair's_order": {"agree": 3, "disagree": 0}, "mean_difference": -12.9, "mean_absolute_difference_as_percent_of_the_mean_size": 4.8, "mean_absolute_difference_in_changes_between_members_as_percent_of_their_mean_size": 2.1}, "ωB97M(2) against ωB97M-V": {"on_each_member's_sign": {"agree": 3, "disagree": 0}, "on_each_pair's_order": {"agree": 3, "disagree": 0}, "mean_difference": 13.1, "mean_absolute_difference_as_percent_of_the_mean_size": 4.9, "mean_absolute_difference_in_changes_between_members_as_percent_of_their_mean_size": 0.4}, "CCSD(T) against ωB97M-V": {"on_each_member's_sign": {"agree": 3, "disagree": 0}, "on_each_pair's_order": {"agree": 3, "disagree": 0}, "mean_difference": 15.9, "mean_absolute_difference_as_percent_of_the_mean_size": 5.9, "mean_absolute_difference_in_changes_between_members_as_percent_of_their_mean_size": 9.9}}}, {"quantity": "the length of the bond that breaks, in Å", "methods_and_checks": ["Relaxed in PBE0-D3(BJ), in the DFT code. On 33 measured gas-phase bond lengths, PBE0-D3(BJ) is off by a mean of 0.009 Å (0.5%), and passes the marks that were set beforehand."], "members": [{"member": "ZnMe(OtBu)", "PBE0-D3(BJ)": 1.769}, {"member": "SeMe(OtBu)", "PBE0-D3(BJ)": 1.798}, {"member": "TeMe(OtBu)", "PBE0-D3(BJ)": 1.962}]}]}